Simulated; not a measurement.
{"formula": "Sr6TiO8", "space_group": "Fm-3m", "property": "point defect", "of": {"defect": "La on Sr's site"}, "method": {"name": "r²SCAN supercell at one k-point, searched from several starting structures in PBEsol, corrected for its size, and set against HSE06's band edges", "program": "VASP 6.6.1, with our DFT code for the band edges and the permittivity, and pydefect 0.10.1 for the correction"}, "notes": ["The remaining notes are on the crystal's structure and ground state.", "In a wide-gap oxide of Ti, V, Nb, Ta, Mo or W, the gap in r²SCAN is typically 0 to 15% below the measured edge of absorption, by our tests."], "caution": "Some of these results are doubtful; see the notes after them.", "structure": {"cell": {"a": 10.024}, "sites": [["Sr", "24d", 0, 0.25, 0.25], ["Ti", "4a", 0, 0, 0], ["O", "8c", 0.25, 0.25, 0.25], ["O", "24e", 0.203, 0, 0]], "relaxed_in": "r²SCAN", "starting_structure": "a guess, made by putting other elements into a structure that a learned potential had relaxed, and scaling its cell"}, "values": {"host_band_gap_eV": 4.75, "stable_charges": [1, 0], "further_charges_may_be_stable": true, "transition_levels": [{"charges": "+1/0", "above_valence_band_eV": 3.63, "below_conduction_band_eV": 1.12, "kind": "electron localised at the defect"}], "formation_energy_with_fermi_level_at_valence_band_top_eV": {"+2": -3.63, "+1": -3.84, "0": -0.21}, "formation_energy_with_fermi_level_in_mid_gap_eV": -1.47, "growth_for_these_energies": {"favours_the_defect": "most", "chemical_potentials_from_elements_at_0_K_eV": {"La": -0.67, "Sr": -0.26}, "in_equilibrium_with": ["the phases into which the crystal would decompose, in its place", "solid SrO from the Materials Project", "solid Sr₂TiO₄ from the Materials Project", "solid La₂O₃ from the Materials Project", "solid Ti₃O from the Materials Project"]}, "unpaired_electrons": {"+1": 0, "0": 1}, "capture_of_a_carrier": {"charge_before": 0, "captures": "hole", "zero_phonon_line_eV": 3.63, "relaxation_energy_eV": 1.14, "mean_phonon_energy_meV": 54, "huang_rhys_factor": 21.1, "classical_barrier_to_nonradiative_capture_eV": 1.35, "emission_peak_if_radiative_eV": 2.48, "emission_width_at_300_K_eV": 0.66}}, "ground_state": {"method": "r²SCAN", "program": "our DFT code", "energy_above_hull_meV_per_atom": 74, "magnetic_order": "none"}, "notes_on_the_results": {"notes": ["Its formation energy is below zero at every Fermi level, so either the crystal takes up this defect in bulk, or a competing phase that would limit it isn't listed.", "Charges from +2 to −1 were calculated, in a supercell of 60 atoms whose images lie 10.0 Å apart. There, at one mean-value k-point, away from Γ, VASP relaxed 13 defect structures with PBEsol, and then, with r²SCAN, the best at each charge that the defect held. A relaxation stops, often at its first step in the second functional, once it is predicted to gain under 4 meV more in the first or 8 meV in the second, and that gain is counted. One that runs out of steps may have up to 50 meV left. The size correction (after Kumagai and Oba) uses a static permittivity of 21.", "Aligned by the mean electrostatic potential, HSE06's valence-band top lies 0.73 eV below r²SCAN's, and its conduction-band bottom 0.30 eV above r²SCAN's, whose gap is 3.71 eV with the supercell's settings. Unless it is said below, a deep level stays put while those edges move, so its depth changes by that edge's shift.", "At the level (+1/0) the electron is localised on a single Ti (one with 6 O neighbours). Its energy is taken from the orbital that it fills, in the distorted cell with that orbital empty, since r²SCAN would spread it out, and moves with the conduction-band bottom from r²SCAN to HSE06. It isn't known whether the defect can turn negative, since no starting structure put a second electron into the first one's distortion.", "At a charge of +1, it has 6 O at 2.43 to 2.49 Å, where Sr had 6 O at 2.51 to 2.55 Å. At a charge of 0 the defect has the localised electron. 86% of its orbital is on one Ti. The Ti's 6 bonds to O, of 1.97 to 2.14 Å, lengthen by between 0.00 and 0.16 Å.", "These energies put the crystal 74 meV per atom above its competing phases of other formulas, so it is taken as level with them, which narrows the chemical potentials' range or fixes them.", "At a charge of 0 the defect can capture a hole from the valence-band top, which frees 3.63 eV. The atoms then move, by 1.7 amu^½ Å in mass-weighted distance, and give 1.14 eV to phonons, so the emission peaks at 2.48 eV. Of that relaxation, 0.41 eV is the correction for the cell's size, mostly for the ions' polarisation beyond it. The motion and its forces are only those within the cell. By the forces that set off that motion, the phonons' mean energy is 54 meV, and so the Huang–Rhys factor is 21. That makes the band 0.59 eV wide at half its height in the cold, and 0.66 eV at 300 K. The two states' parabolas cross 1.3 eV up, which is the classical barrier to capture without light. Any error in HSE06's gap passes into these energies. Stiff modes rule the phonons' mean energy, so the Huang–Rhys factor is a lower bound. The hole is taken from its band's edge, though by this method it first traps itself in this crystal, by 0.67 eV, which would lower the zero-phonon line by as much. In our tests in GaN, this method's emission peaks were 0.15 to 0.9 eV too low.", "Where La has a partly filled d or f shell, its levels are less sure, since r²SCAN misplaces such a shell. At a charge of −1 the extra electrons spread widely from each of the search's usual starting structures that settled in PBEsol, whose conduction band lies too low. So four distorted starting structures were relaxed again at a k-point where that band lies 0.18 eV higher. None gave a settled structure with those electrons localised in the gap. A DX centre isn't ruled out.", "By this method an electron also traps itself in the perfect crystal, by 0.81 eV, so no more than the rest of its depth binds it to the defect.", "O₂ is taken as no richer than at 1000 K and 1 bar, and all else is at 0 K. With the Fermi level less than 3.84 eV above the valence-band top its energy is below zero, so it would form until it had pushed the Fermi level back. No growth is in equilibrium with so unstable a crystal. Its own atoms' chemical potentials are on average 0.07 eV higher than those that are used, and one element's may be many times that, which would shift the formation energies, but not the levels.", "At a charge of +2, where it isn't stable, the last carriers may be the band's own, which only so small a cell holds near the defect. Only the nearest neighbours are listed, so longer bonds may be left out. In such a compound of Ti, HSE06's gap may be too wide as well as too narrow, and the levels' depths err with it. The edges' error also passes into the formation energies of charged states, and of those with a shallow or localised carrier."], "on_the_method": {"known_error": "Twenty donors' levels were 0.15 eV from measured ones on average, but the seven deeper than 0.1 eV were 0.4 off and the worst 1.4; formation energies were 0.5 eV off for Schottky and Frenkel pairs, nearly all in halides, and a like calculation of neutral oxygen vacancies was 0.8 eV off."}}, "run_times": {"this_property": ["Our DFT code, r²SCAN single point (15 atoms, 4×4×4 k-mesh): 6 s on 4 vCPUs (AMD EPYC).", "Our DFT code, HSE06 single point with band energies (15 atoms, 3×3×3 k-mesh, bands at 1 k-point): 20 s on 16 vCPUs (AMD EPYC).", "Our DFT code, r²SCAN single point with band energies (15 atoms, 4×4×4 k-mesh, bands at 4 k-points): 7 s on 4 vCPUs (AMD EPYC).", "Our DFT code, r²SCAN DFPT Γ-point phonons, permittivity and Born charges with their ground state (15 atoms, 4×4×4 k-mesh, further k-points of its own for the field's response): 46 s on 16 vCPUs (AMD EPYC).", "pydefect, finite-size charge corrections, 21 runs: 2 to 3 s each on 4 vCPUs (AMD EPYC), summing to 49 s.", "Its runs, timed or not, include those on the perfect crystal, and any on an element, but not those behind its hull of competing phases."]}}